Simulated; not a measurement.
{"formula": "BaInSb", "space_group": "Cm", "property": "Bader charges", "method": {"name": "r²SCAN+rVV10, with Bader's analysis of the density", "program": "our DFT code", "known_error": "In our tests on over 100 crystals, our DFT code's and VASP's mean charges of an element differed by 0.01 e in the median, and by about 0.3 e at most, in perchlorates, where our DFT code's match a calculation with all the electrons."}, "notes": ["Sites are numbered by element in the order of the structure's list, and are given only where an element's atoms differ by 0.05 e or more.", "A Bader charge is not an oxidation state: in a salt it's usually smaller, and in an alloy it also counts how the atoms share the space.", "Our own script averages the atoms' charges, and gives any maximum of the density on a bond between two like atoms of a non-metal or metalloid to those atoms.", "The values leave out spin–orbit coupling."], "caution": "The crystal's structure or ground state is in some doubt; see the notes after the results.", "values": {"mean_charges_e": {"Ba": 1.25, "In": -0.05, "Sb": -1.2}, "charges_of_unlike_sites_e": {"In1": -0.13, "In2": 0.02}, "mean_basin_volumes_Å3": {"Ba": 30.1, "In": 30.6, "Sb": 43.8}}, "structure": {"cell": {"a": 12.721, "b": 4.931, "c": 7.02, "beta": 108.34}, "sites": [["Ba", "2a", 0, 0, 0], ["Ba", "2a", 0.3688, 0, 0.4315], ["In", "2a", 0.0908, 0, 0.5456], ["In", "2a", 0.6595, 0, 0.8847], ["Sb", "2a", 0.2945, 0, 0.8957], ["Sb", "2a", 0.6571, 0, 0.3371]], "relaxed_in": "r²SCAN+rVV10", "starting_structure": "a calculated one from the Alexandria database"}, "ground_state": {"method": "r²SCAN+rVV10", "program": "our DFT code", "energy_above_hull_meV_per_atom": 61, "magnetic_order": "none"}, "notes_on_the_results": {"notes": ["The remaining notes are on the crystal's structure and ground state.", "Another structure of this formula, one from Alexandria in space group Pnma, lies 61 meV per atom below the crystal.", "In r²SCAN+rVV10, a gap as narrow as this crystal's is often half the real one, or less."]}, "run_times": {"this_property": ["Our DFT code, r²SCAN+rVV10 single point with Bader charges (6 atoms, 216 k-points): 39 s on 4 vCPUs (AMD EPYC)."]}}